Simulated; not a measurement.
{"formula": "K2PdBrF3", "space_group": "Amm2", "property": "effective masses", "method": {"name": "r²SCAN without spin–orbit coupling or phonons, as the bare bands' conductivity masses, averaged over each edge's carriers at 300 K", "program": "The DFT code and BoltzTraP2 26.3.1", "known_error": "We have no test on the edges of a gap that may lie between d levels, whose masses depend strongly on the functional."}, "notes": ["A carrier's mass is the harmonic mean over directions.", "The distance to the next band is the least at one k-point, among the states within 0.1 eV of the edge.", "Values are capped at 50 mₑ. A heavier mass is only rough, and the interpolation's noise can make it far too light.", "Coordinates of k are in the reciprocal axes of the conventional cell.", "The remaining notes are on the crystal's structure and ground state.", "In our tests on compounds of Rh, Ir, Pd, Pt or Au with oxygen or a halogen, the gap in r²SCAN was typically 30 to 50% narrower than HSE06's, which may itself be too wide."], "caution": "Some of these results are doubtful; see the notes after them.", "values": {"electron_mass_mₑ": 1.4, "electron_masses_by_direction_mₑ": {"along c": 0.65, "along b": 2.0, "along a": 12}, "electron_density_of_states_mass_mₑ": 2.3, "effective_density_of_conduction_states_at_300_K_per_cm3": 8.6e+19, "conduction_bottom_at": "zone-boundary point k = (0, 1, 0)", "distance_to_the_next_conduction_band_eV": 3.53, "hole_mass_mₑ": 1.8, "hole_masses_by_direction_mₑ": {"along a": 0.62, "along c": 16, "along b": "over 50"}, "hole_density_of_states_mass_mₑ": 6.7, "effective_density_of_valence_states_at_300_K_per_cm3": 4.4e+20, "valence_top_at": "Γ", "distance_to_the_next_valence_band_eV": 0.71}, "structure": {"cell": {"a": 3.655, "b": 10.004, "c": 7.706}, "sites": [["K", "4d", 0, 0.2052, 0], ["Pd", "2b", 0.5, 0, 0.289], ["Br", "2b", 0.5, 0, 0.5997], ["F", "2b", 0.5, 0, 0.0266], ["F", "4e", 0.5, 0.1974, 0.2786]], "relaxed_in": "r²SCAN", "starting_structure": "a calculated one, made by putting other elements into a structure from the Materials Project or the Crystallography Open Database and relaxing it with the learned potential PET-OMat"}, "ground_state": {"method": "r²SCAN", "program": "dft", "energy_above_hull_meV_per_atom": 5, "magnetic_order": "none"}, "notes_on_the_results": {"notes": ["The valence band comes within 0.02 eV of its top at the zone-boundary point k = (0, 1, 0) too.", "Holes, whose edge lies at Γ: 0.62 mₑ along a, 16.4 along c and 1600 along b, with a harmonic mean of 1.80. Their band comes within 0.02 eV of that edge at the zone-boundary point k = (0, 1, 0), where the gap counts as direct. Their density-of-states mass, with all bands and valleys, is 6.73 mₑ. At the edge's own wavevector, the next band lies 0.88 eV lower. Among the states within 0.1 eV of the edge, that vertical distance falls to about 0.71 eV.", "With spin–orbit coupling the valence top is at a point near k = (0, 0.33, 0), so the holes' masses may differ from these.", "The gap of these bands, 1.34 eV, is well under HSE06's with spin–orbit coupling, 2.55, so their edges may be other states than the real ones, or have other shapes.", "The remaining notes are on the crystal's structure and ground state.", "The crystal lies 5 meV per atom above another structure of this formula, one from our own calculations in space group Cmcm."]}, "run_times": {"this_property": ["r²SCAN single point with band energies (7 atoms, 72 k-points, bands at 74 k-points): 11 s on 4 vCPUs (Intel Xeon).", "r²SCAN single point with band energies, 4 runs (7 atoms, 72 k-points): from 9 s (bands at 278 k-points) to 10 s (bands at 320 k-points) on 16 vCPUs (Intel Xeon), summing to 38 s.", "BoltzTraP2, band interpolation and Boltzmann transport (7 atoms, 2 bands, 566 irreducible k-points): 6 s on 4 vCPUs (AMD EPYC).", "Together these used 11 vCPU-minutes."]}}